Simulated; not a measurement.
{"fragment": "SiH2CH3", "formula": "SiCH5", "covered_by": "O*, 15 in the cell, or 12.1 a nm²", "face": "tetragonal MoSi₂(112)", "about": "Part of a network of reactions for the thermal atomic layer deposition of MoSi2 on itself. The slab was cut from the crystal at rev-vdW-DF2's lattice (a = 3.215, c = 7.867 Å), and is 8.3 Å thick, with its lowest 57% of atoms held and Si outermost. In rev-vdW-DF2 it had the lowest surface energy of 19 endings of 9 low-index faces that aren't polar, each in its smallest cell, at chemical potentials midway between those of the film's equilibria with its two neighbouring solids. In rev-vdW-DF2's tests of this slab with Cl, CO and an adatom, a finer k-mesh than the energies' moved an energy of adsorption by up to 0.02 eV (1.8%), a wider cell (where the site was the same) by 0.03 eV (2.3%), and more held layers by 0.09 eV (7.4%), where the percentages are of those energies' mean size. Its outer atoms shift off their symmetric places, in patterns that lie within 0.02 eV a cell of one another. The film is taken to be this form of the crystal, though it may grow in another, or be amorphous.", "method": "Plane-wave PAW DFT in our DFT code. rev-vdW-DF2 made the structures and vibrations, from starts that learned potentials proposed, and r²SCAN+rVV10, optB88-vdW and RPBE are single points on those structures. optB88-vdW is close kin to rev-vdW-DF2, so their agreement shows little. RPBE has no dispersion, so it binds large fragments too weakly, to the slab and to each other. A star marks what is adsorbed. Energies are electronic, with no zero-point energy unless they say so. PET-MAD ran with D3 dispersion. The slab is Mo24Si60, with its lowest 48 atoms held, in a cell of 1.24 nm² by 27.5 Å, with a dipole correction. Its k-mesh is 2×2 shifted for structures and 3×3 for energies, which are extrapolated from a Gaussian smearing of 0.2 eV. Each energy had a search for lower electronic states. rev-vdW-DF2's also tested for a magnet, and the other methods have spin only where it found one. In a bond or a structure the slab's atoms are marked (s) and the layer's (l), and z is from the slab's highest atom under the layer alone. Atoms count as bonded within 1.22 times the sum of their covalent radii plus 0.1 Å, and hollows of different stacking aren't told apart. Wavenumbers are with the slab held still, so by the reduced mass the stretch of a bond to one of its atoms is too low, by up to about half where that atom is much the lighter. The layer is held still too, so the stretch of a heavy atom's bond to one of its light atoms can be several times too low. The layer's copies are spectators, and whatever the equation names is added to them. Every structure has that same count, which stay whole on the slab but are arranged anew, and its energy is taken against the layer alone, as its own search arranged it, which needn't be the lowest way. What is added can squeeze the spectators into the rest of a small cell, which can cost more than on a wide face at this coverage. Only a metal atom that is added, bare or in a complex, may bond to spectators, and not if one of its ligands is their like. Any other bond to one counts as another species, and so as another step. Whether such a layer would form, or last at a process's temperature, isn't tested here.", "the_layer_alone_in_rev-vdW-DF2": {"copies_by_their_bonds": {"O to 2 Si": 9, "O to 1 Mo and 2 Si": 6}, "it_rebuilds_the_face": "It moves atoms of the slab by up to about 1.5 Å."}, "known_errors": ["Against 9 binding energies of H, O and small molecules on Ru, Rh and Ir, derived from measurements, the mean absolute error was 0.33 eV (29% of the mean size) in rev-vdW-DF2, 0.49 (43%) in r²SCAN+rVV10, 0.33 (29%) in optB88-vdW and 0.29 (25%) in RPBE. In rev-vdW-DF2, all of them were too strong. RPBE's error is mostly that of NH₃ and two alkanes, which it binds too weakly or not at all. In rev-vdW-DF2, 7 differences between them of over 0.2 eV (0.61 on average) were 25% off, and 100% had the right sign. So rev-vdW-DF2 missed our pass mark (0.2 eV and 25%, with differences under 50% off and 85% right in sign). Trends between faces are barely tested. No measured case had a halogen, a precursor or a large ligand, or was on Mo or a compound.", "That check is of clean faces. Among spectators only two values were checked, water's binding among O on Ru and CO's barrier to burning among O on Rh (with 0.44 of a layer, against the measured 0.5), and the mean absolute error was 0.18 eV (20% of the mean size) in rev-vdW-DF2, 0.33 (37%) in r²SCAN+rVV10, 0.18 (21%) in optB88-vdW and 0.27 (30%) in RPBE. These are too few for a pass.", "A lower arrangement may exist. A fragment that is no step's reactant has seldom had such a start.", "Of 161 random states and tops on covered faces, a search twice as long from another seed found one lower by over 0.1 eV for 29 (18%), by 1.12 eV at most, and only a higher one for 25. It found one for 1 of the 2 that had none.", "In 14 random cases with no spin in the narrower cells, VASP's r²SCAN+rVV10 gave the saddles' heights over their two ends within 0.008 eV of this program's on average (1.0% of their mean size), and 0.04 eV at worst."], "search": "The learned potential PET-MAD relaxed 124 starts, and then 64 changes to the lowest. Some were set aside, as it bonded to a spectator (27 starts); one of the slab's atoms left its site (10 starts); it broke up (7 starts). Another learned potential relaxed the lowest again. DFT relaxed 2 of the proposed structures.", "reaction": "CH4(g) + SiH4(g) → SiH2CH3* + 1.5 H2(g)", "its_energy_eV": {"covered": {"rev-vdW-DF2": -0.02, "r²SCAN+rVV10": 0.08, "optB88-vdW": -0.13, "RPBE": 0.66, "range": "0.79 eV, 355% of their mean size (0.21 eV without RPBE)", "signs": "differ"}, "clean": {"rev-vdW-DF2": -0.62, "r²SCAN+rVV10": -0.67, "optB88-vdW": -0.66, "RPBE": -0.16}}, "rise_from_the_clean_face_eV": {"rev-vdW-DF2": 0.61, "r²SCAN+rVV10": 0.75, "optB88-vdW": 0.53, "RPBE": 0.82, "range": "0.29 eV, 43% of their mean size (0.22 eV without RPBE)", "signs": "agree"}, "in_rev-vdW-DF2": {"bonded": "Si to 1 Si", "bonded_on_the_clean_face": "Si to 1 Si", "bonds_to_the_slab_Å": {"Si5–Si(s)": [2.38]}, "own_bonds_Å": {"C1–H2": 1.1, "C1–H3": 1.1, "C1–H4": 1.1, "C1–Si5": 1.88, "Si5–H6": 1.5, "Si5–H7": 1.5}, "bader_charge_e": 0.21, "bader_charges_e": {"C1": -0.73, "H2": 0.04, "H3": 0.03, "H4": 0.02, "Si5": 2.13, "H6": -0.65, "H7": -0.64}, "work_function_eV": {"the_layer_alone": 5.82, "with_it": 5.59}, "wavenumbers_cm-1": "65 68 89 148 168 277 416 584 647 685 833 863 903 1243 1408 1417 2123 2136 2943 3018 3029", "to_the_nearest_spectators_Å": ["H2–O(l) 2.64", "H4–O(l) 2.65", "Si5–O(l) 3.26"], "structure_Å": "C1 0.00 0.00 2.73; H2 -1.03 0.24 2.44; H3 0.07 0.03 3.83; H4 0.66 0.79 2.35; Si5 0.52 -1.70 2.12; H6 2.01 -1.87 2.21; H7 -0.14 -2.80 2.89; Si(s) -0.04 -2.02 -0.17; O(l) -2.75 0.61 0.48; O(l) 2.25 1.82 0.49; O(l) -0.21 -3.77 -0.29"}, "notes_on_the_results": {"doubts": ["SiH2CH3*, with the layer, moves an atom of the slab by about 1.47 Å, so it doesn't simply lie on the face as that was cut."]}, "run_times": ["a search for a fragment's layers with the learned potential PET-MAD (105 atoms): 2,355 s on 16 vCPUs (AMD EPYC).", "anneals by molecular dynamics, and relaxations with a learned potential, and not DFT (99 atoms): 109 s on one shared H100.", "relaxations with a learned potential, and not DFT, 2 runs (99 to 106 atoms): 1 s each on one shared H100.", "rev-vdW-DF2 relaxation of a slab in our DFT code, 7 runs (99 to 106 atoms): 56 to 555 s each on 16 vCPUs (AMD EPYC, Intel Xeon).", "rev-vdW-DF2 single point on a slab in our DFT code, with a search for lower electronic states, 4 runs (99 to 106 atoms): 34 to 593 s each on 16 vCPUs (AMD EPYC, Intel Xeon).", "a search for a fragment's poses with the learned potential PET-MAD (91 atoms): 334 s on 16 vCPUs (AMD EPYC).", "a search for a fragment's poses among spectators with the learned potential PET-MAD (106 atoms): 873 s on 16 vCPUs (Intel Xeon).", "r²SCAN+rVV10 single point on a slab in our DFT code, with a search for lower electronic states, 2 runs (99 to 106 atoms): 184 to 213 s each on 16 vCPUs (AMD EPYC).", "optB88-vdW single point on a slab in our DFT code, with a search for lower electronic states, 2 runs (99 to 106 atoms): 73 to 89 s each on 16 vCPUs (AMD EPYC, Intel Xeon).", "RPBE single point on a slab in our DFT code, with a search for lower electronic states, 2 runs (99 to 106 atoms): 44 to 50 s each on 16 vCPUs (AMD EPYC).", "rev-vdW-DF2 force constants of an adsorbate by finite differences in our DFT code, 2 runs (106 atoms): 826 to 856 s each on 16 vCPUs (Intel Xeon)."]}